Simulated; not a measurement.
{"material": "MgGa₂ on 4H-SiC(0001)", "family": "contacts to silicon carbide", "design": {"semiconductor": "4H-SiC", "face": "(0001)", "contact": "MgGa2"}, "name": "MgGa₂ on 4H-SiC(0001)", "semiconductor": "4H-SiC", "semiconductor_face": "(0001)", "contact": "MgGa2", "contact_structure": "relaxed from COD 1523559", "contact_space_group": "P6_3/mmc", "spin": "none, so any magnetic order is left out", "terminating_element": null, "segregated_element": null, "method": "Periodic cells of alternating semiconductor and contact, each with two interfaces and its own orientation of the contact, which takes the strain. The learned potential PET-MAD chose each cell's endings and arrangement. Our DFT code then relaxed all but the semiconductor's middle in r²SCAN (PAW, 480 eV). A barrier joins r²SCAN's Fermi level to the bulk's HSE06 band edges through the electrostatic potential in that middle, with spin–orbit coupling in the valence edge. It is the named face's, and the interface energy is the mean of that face's and the opposite one's. The interface energy is against the bulk semiconductor and the strained contact, whose strain energy is the learned potential's, at the chemical potentials given, and against the pure element for any added atoms. A relaxation has settled once its forces are under 0.12 eV/Å and the next step promises under 0.03 eV, or once they are under 0.35 eV/Å and two steps have gained under 0.03 eV.", "check_against_measurements": {"summary": "This method failed its comparison with measurements on such contacts. Against 8 published barriers of cleanly laid or reacted contacts on bare 6H-SiC, it was 0.39 eV off (root mean square), and 0.18 eV too high on average. Seven more, on oxygen-covered 3C-SiC, were 0.71 eV too low. Over all 15, the difference between two contacts was 0.51 eV off, which is worse than the 0.41 eV of predicting none, and had the right sign in only 12 of 23 pairs that differ by 0.2 eV or more. Most compounds, and interface energies, are unchecked. The calculated gaps are 0.11 to 0.14 eV under the measured ones in Hara's thesis (Kyoto University). So these values are this method's, and aren't known to be a real contact's.", "properties": {}}, "notes": ["on this polar face the barrier is rough, as the potential's slope in the semiconductor's middle is followed in a straight line to the face", "every interface is clean and at 0 K; the search lets the outer 3 to 4 Å of each crystal mix, which for a reactive metal can take up most or all of the contact, as that may be only 11 Å thick", "the search is short and can miss the lowest arrangement, and the barriers have no image lowering or band bending", "the k-mesh is shifted to leave out the zone's centre, so states at a band's very edge aren't sampled; a negative barrier means that the Fermi level lies in the band, and its size is rough", "VASP supplied the band edges' small steps from the k-mesh to the true extrema, and the spin–orbit shift", "the search could add or remove outer atoms, so the element that meets the contact needn't be the one that usually ends this face"], "electron_barrier_eV": 1.44, "hole_barrier_eV": 1.69, "hse06_band_gap_eV": 3.14, "interface_energy_J_per_m2": 1.33, "values_are": "means over the cells", "cells_without_a_result": 0, "barrier_standard_error_eV": 0.19, "barrier_standard_error_is": "from the 0.27 eV by which such a contact's cells usually scatter", "chemical_potentials_against_the_elements_eV": {"Si": -0.36, "C": -0.36, "Mg": -0.22, "Ga": -0.11}, "cells": [{"contact_face": "(10-10)", "contact_strains_percent": [1.4, -4.9], "area_angstrom2": 57.4, "formula": "C63Ga34Mg15Si63", "electron_barrier_eV": 1.31, "hole_barrier_eV": 1.83, "interface_energy_J_per_m2": 1.42, "rough_electron_barrier_at_the_opposite_face_eV": 2.64, "k_mesh": [4, 4, 1], "largest_force_eV_per_angstrom": 0.087, "relaxation_settled": true, "thickest_mixed_layer_angstrom": 0.0, "contact_atoms": 49, "contact_atoms_over_3.6_angstrom_from_the_semiconductors": 35, "structure_from_the_learned_potential": {"lattice_angstrom": [[-1.538, 7.991, 0.0], [-6.152, -5.327, 0.0], [2.459, 3.345, 38.803]], "species": ["Ga", "Ga", "Ga", "Ga", "Mg", "Mg", "Mg", "Ga", "Ga", "Ga", "Ga", "C", "C", "C", "C", "C", "C", "C", "Si", "Si", "Si", "Si", "Si", "Si", "Si", "C", "C", "C", "C", "C", "C", "C", "Si", "Si", "Si", "Si", "Si", "Si", "Si", "C", "C", "C", "C", "C", "C", "C", "Si", "Si", "Si", "Si", "Si", "Si", "Si", "C", "C", "C", "C", "C", "C", "C", "Si", "Si", "Si", "Si", "Si", "Si", "Si", "C", "C", "C", "C", "C", "C", "C", "Si", "Si", "Si", "Si", "Si", "Si", "Si", "C", "C", "C", "C", "C", "C", "C", "Si", "Si", "Si", "Si", "Si", "Si", "Si", "C", "C", "C", "C", "C", "C", "C", "Si", "Si", "Si", "Si", "Si", "Si", "Si", "C", "C", "C", "C", "C", "C", "C", "Si", "Si", "Si", "Si", "Si", "Si", "Si", "C", "C", "C", "C", "C", "C", "C", "Si", "Si", "Si", "Si", "Si", "Si", "Si", "Ga", "Ga", "Ga", "Ga", "Ga", "Ga", "Ga", "Ga", "Ga", "Ga", "Mg", "Mg", "Mg", "Mg", "Ga", "Ga", "Ga", "Ga", "Ga", "Ga", "Ga", "Ga", "Mg", "Mg", "Mg", "Mg", "Ga", "Ga", "Ga", "Ga", "Ga", "Ga", "Ga", "Ga", "Mg", "Mg", "Mg", "Mg"], "cartesian_positions_angstrom": [[-0.277, 3.164, -14.4], [-4.456, -0.1, -14.32], [-6.193, 2.34, -14.288], [-2.606, 4.385, -14.354], [-6.578, 0.053, -12.515], [-4.232, 2.751, -12.5], [-4.604, -2.67, -12.443], [-0.191, -0.043, -12.355], [-2.918, 0.016, -12.36], [-3.288, 5.675, -12.367], [-1.467, 2.26, -12.37], [-6.16, -0.009, -10.408], [-4.607, 2.668, -10.382], [-4.62, -2.671, -10.337], [-7.687, 2.655, -10.351], [-1.536, 2.651, -10.38], [-3.088, 5.335, -10.367], [-3.079, 0.002, -10.352], [-6.124, 1.758, -9.827], [-4.641, -0.897, -9.816], [-1.531, 4.443, -9.82], [-4.633, 4.428, -9.791], [-6.136, -3.549, -9.774], [-3.095, 1.787, -9.778], [-1.542, -0.89, -9.747], [-6.152, 1.772, -7.89], [-1.542, 4.434, -7.893], [-4.617, -0.884, -7.881], [-4.612, 4.438, -7.868], [-6.157, -3.558, -7.866], [-3.073, 1.775, -7.869], [-1.541, -0.889, -7.86], [-6.149, 3.545, -7.258], [-6.152, -1.775, -7.261], [-4.617, 0.887, -7.258], [-1.532, 6.209, -7.261], [-3.085, -1.779, -7.253], [-3.076, 3.552, -7.255], [-1.54, 0.888, -7.244], [-1.538, 0.887, -5.342], [-3.074, 3.551, -5.348], [-6.152, -1.776, -5.351], [-1.537, 6.212, -5.352], [-3.077, -1.776, -5.347], [-4.614, 0.888, -5.349], [-6.151, 3.55, -5.349], [-6.15, -3.552, -4.733], [-1.537, 4.438, -4.733], [-4.614, -0.887, -4.733], [-6.152, 1.775, -4.734], [-1.538, -0.891, -4.733], [-3.077, 1.776, -4.732], [-4.614, 4.438, -4.734], [-6.152, -3.552, -2.836], [-1.538, 4.44, -2.836], [-4.614, -0.888, -2.836], [-6.152, 1.776, -2.836], [-1.538, -0.888, -2.836], [-3.076, 1.776, -2.836], [-4.614, 4.44, -2.836], [-4.614, -2.664, -2.205], [-6.152, 0.0, -2.205], [-3.076, 0.0, -2.205], [-4.614, 2.664, -2.205], [0.0, 0.0, -2.205], [-1.538, 2.664, -2.205], [-3.076, 5.327, -2.205], [-4.614, -2.664, -0.312], [-6.152, 0.0, -0.312], [-3.076, 0.0, -0.312], [-4.614, 2.664, -0.312], [0.0, 0.0, -0.312], [-1.538, 2.664, -0.312], [-3.076, 5.327, -0.312], [-6.152, -3.552, 0.312], [-1.538, 4.44, 0.312], [-4.614, -0.888, 0.312], [-6.152, 1.776, 0.312], [-1.538, -0.888, 0.312], [-3.076, 1.776, 0.312], [-4.614, 4.44, 0.312], [-6.152, -3.552, 2.199], [-1.538, 4.44, 2.199], [-4.614, -0.888, 2.199], [-6.152, 1.776, 2.199], [-1.538, -0.888, 2.199], [-3.076, 1.776, 2.199], [-4.614, 4.44, 2.199], [-1.538, 0.888, 2.83], [-3.076, 3.552, 2.83], [-6.152, -1.776, 2.83], [-1.538, 6.215, 2.83], [-3.076, -1.776, 2.83], [-4.614, 0.888, 2.83], [-6.152, 3.552, 2.83], [-1.538, 0.889, 4.726], [-3.074, 3.551, 4.729], [-6.15, -1.772, 4.729], [-1.538, 6.217, 4.73], [-3.076, -1.774, 4.728], [-4.612, 0.89, 4.728], [-6.151, 3.552, 4.727], [-6.152, -3.55, 5.344], [-1.536, 4.442, 5.35], [-4.612, -0.884, 5.351], [-6.15, 1.776, 5.348], [-1.54, -0.885, 5.348], [-3.074, 1.775, 5.351], [-4.613, 4.439, 5.343], [-4.613, 4.437, 7.232], [-6.153, -3.551, 7.234], [-1.543, -0.881, 7.243], [-6.146, 1.774, 7.242], [-1.536, 4.442, 7.246], [-4.611, -0.883, 7.248], [-3.072, 1.772, 7.249], [-4.614, -2.664, 7.853], [-3.081, 5.334, 7.856], [-7.686, 2.663, 7.86], [-4.608, 2.664, 7.868], [-1.537, 2.664, 7.868], [-6.149, 0.001, 7.878], [-3.077, 0.001, 7.892], [-4.618, -2.668, 9.74], [-3.093, 5.346, 9.748], [-7.677, 2.658, 9.751], [-4.597, 2.664, 9.77], [-1.539, 2.667, 9.773], [-6.153, -0.004, 9.794], [-3.084, -0.0, 9.829], [-4.62, 4.449, 10.37], [-6.148, -3.556, 10.371], [-1.566, 4.452, 10.379], [-1.518, -0.881, 10.405], [-6.131, 1.778, 10.408], [-4.63, -0.922, 10.42], [-3.064, 1.787, 10.433], [-2.026, 4.646, 12.751], [-4.807, 4.252, 12.796], [-5.973, -3.805, 12.786], [-1.01, -0.764, 12.811], [-6.06, 1.929, 12.855], [-4.744, -1.418, 12.88], [-2.962, 2.027, 12.921], [-4.443, 0.555, 14.373], [-2.509, -1.877, 14.394], [-0.965, 3.157, 14.33], [-7.224, 0.674, 15.12], [-4.151, 3.236, 15.36], [-1.564, 0.667, 15.432], [-4.876, -2.12, 15.81], [-6.66, 2.982, 16.715], [-3.441, 5.577, 16.814], [-4.866, 0.904, 16.836], [-1.644, 3.507, 16.784], [-0.951, -0.48, 18.144], [-3.981, -3.169, 18.128], [-2.726, 1.558, 18.071], [-5.798, -1.046, 18.211], [-2.54, 4.519, 19.238], [-5.781, 1.927, 19.202], [-3.366, -0.743, 19.576], [-6.447, -3.468, 19.522], [-2.02, 6.92, 20.728], [-5.021, 4.264, 20.522], [-6.308, -0.46, 20.679], [-3.232, 2.098, 20.59], [-2.619, -1.844, 22.012], [-5.428, -4.471, 21.989], [-4.271, 0.191, 22.09], [-1.17, 2.872, 22.015], [-4.194, 3.407, 22.87], [-7.294, 0.278, 23.112], [-5.025, -2.32, 23.858], [-1.464, 0.26, 23.436]]}, "structure_relaxed_in_r2scan": {"lattice_angstrom": [[-1.538, 7.991, 0.0], [-6.152, -5.327, 0.0], [2.476, 3.417, 38.696]], "species": ["Ga", "Ga", "Ga", "Ga", "Mg", "Mg", "Mg", "Ga", "Ga", "Ga", "Ga", "C", "C", "C", "C", "C", "C", "C", "Si", "Si", "Si", "Si", "Si", "Si", "Si", "C", "C", "C", "C", "C", "C", "C", "Si", "Si", "Si", "Si", "Si", "Si", "Si", "C", "C", "C", "C", "C", "C", "C", "Si", "Si", "Si", "Si", "Si", "Si", "Si", "C", "C", "C", "C", "C", "C", "C", "Si", "Si", "Si", "Si", "Si", "Si", "Si", "C", "C", "C", "C", "C", "C", "C", "Si", "Si", "Si", "Si", "Si", "Si", "Si", "C", "C", "C", "C", "C", "C", "C", "Si", "Si", "Si", "Si", "Si", "Si", "Si", "C", "C", "C", "C", "C", "C", "C", "Si", "Si", "Si", "Si", "Si", "Si", "Si", "C", "C", "C", "C", "C", "C", "C", "Si", "Si", "Si", "Si", "Si", "Si", "Si", "C", "C", "C", "C", "C", "C", "C", "Si", "Si", "Si", "Si", "Si", "Si", "Si", "Ga", "Ga", "Ga", "Ga", "Ga", "Ga", "Ga", "Ga", "Ga", "Ga", "Mg", "Mg", "Mg", "Mg", "Ga", "Ga", "Ga", "Ga", "Ga", "Ga", "Ga", "Ga", "Mg", "Mg", "Mg", "Mg", "Ga", "Ga", "Ga", "Ga", "Ga", "Ga", "Ga", "Ga", "Mg", "Mg", "Mg", "Mg"], "cartesian_positions_angstrom": [[-0.378, 3.11, -14.395], [-4.445, -0.046, -14.242], [-6.178, 2.342, -14.255], [-2.632, 4.396, -14.295], [-6.557, 0.027, -12.483], [-4.226, 2.734, -12.47], [-4.626, -2.631, -12.437], [-0.15, -0.04, -12.342], [-2.87, 0.027, -12.335], [-3.241, 5.706, -12.332], [-1.467, 2.243, -12.347], [-6.153, -0.008, -10.392], [-4.605, 2.668, -10.371], [-4.613, -2.67, -10.338], [-7.685, 2.654, -10.349], [-1.538, 2.657, -10.377], [-3.086, 5.338, -10.363], [-3.075, 0.003, -10.341], [-6.122, 1.758, -9.808], [-4.636, -0.898, -9.799], [-1.524, 4.447, -9.804], [-4.63, 4.427, -9.78], [-6.131, -3.546, -9.768], [-3.095, 1.787, -9.765], [-1.541, -0.888, -9.732], [-6.154, 1.774, -7.887], [-1.546, 4.436, -7.891], [-4.614, -0.884, -7.881], [-4.614, 4.44, -7.871], [-6.158, -3.556, -7.871], [-3.074, 1.776, -7.867], [-1.54, -0.886, -7.855], [-6.15, 3.547, -7.253], [-6.154, -1.772, -7.258], [-4.62, 0.888, -7.253], [-1.532, 6.211, -7.253], [-3.086, -1.778, -7.248], [-3.08, 3.555, -7.249], [-1.54, 0.891, -7.238], [-1.541, 0.888, -5.343], [-3.076, 3.552, -5.348], [-6.154, -1.775, -5.354], [-1.538, 6.213, -5.351], [-3.078, -1.776, -5.348], [-4.616, 0.888, -5.35], [-6.155, 3.551, -5.35], [-6.153, -3.551, -4.73], [-1.539, 4.439, -4.73], [-4.616, -0.887, -4.731], [-6.153, 1.776, -4.731], [-1.539, -0.89, -4.73], [-3.079, 1.776, -4.729], [-4.616, 4.439, -4.731], [-6.152, -3.552, -2.836], [-1.538, 4.44, -2.836], [-4.614, -0.888, -2.836], [-6.152, 1.776, -2.836], [-1.538, -0.888, -2.836], [-3.076, 1.776, -2.836], [-4.614, 4.44, -2.836], [-4.614, -2.664, -2.205], [-6.152, 0.0, -2.205], [-3.076, 0.0, -2.205], [-4.614, 2.664, -2.205], [0.0, 0.0, -2.205], [-1.538, 2.664, -2.205], [-3.076, 5.327, -2.205], [-4.614, -2.664, -0.312], [-6.152, 0.0, -0.312], [-3.076, 0.0, -0.312], [-4.614, 2.664, -0.312], [0.0, 0.0, -0.312], [-1.538, 2.664, -0.312], [-3.076, 5.327, -0.312], [-6.152, -3.552, 0.312], [-1.538, 4.44, 0.312], [-4.614, -0.888, 0.312], [-6.152, 1.776, 0.312], [-1.538, -0.888, 0.312], [-3.076, 1.776, 0.312], [-4.614, 4.44, 0.312], [-6.152, -3.552, 2.199], [-1.538, 4.44, 2.199], [-4.614, -0.888, 2.199], [-6.152, 1.776, 2.199], [-1.538, -0.888, 2.199], [-3.076, 1.776, 2.199], [-4.614, 4.44, 2.199], [-1.538, 0.888, 2.83], [-3.076, 3.552, 2.83], [-6.152, -1.776, 2.83], [-1.538, 6.215, 2.83], [-3.076, -1.776, 2.83], [-4.614, 0.888, 2.83], [-6.152, 3.552, 2.83], [-1.536, 0.888, 4.728], [-3.073, 3.551, 4.733], [-6.149, -1.774, 4.733], [-1.536, 6.216, 4.734], [-3.074, -1.776, 4.732], [-4.61, 0.889, 4.732], [-6.151, 3.551, 4.732], [-6.152, -3.551, 5.346], [-1.534, 4.439, 5.351], [-4.61, -0.885, 5.349], [-6.148, 1.774, 5.35], [-1.537, -0.884, 5.348], [-3.071, 1.775, 5.349], [-4.612, 4.438, 5.345], [-4.609, 4.437, 7.239], [-6.15, -3.551, 7.242], [-1.532, -0.88, 7.245], [-6.141, 1.773, 7.25], [-1.532, 4.44, 7.253], [-4.608, -0.887, 7.25], [-3.067, 1.774, 7.248], [-4.61, -2.667, 7.859], [-3.076, 5.336, 7.857], [-7.677, 2.664, 7.87], [-4.601, 2.662, 7.872], [-1.534, 2.663, 7.876], [-6.144, -0.002, 7.88], [-3.071, 0.002, 7.878], [-4.611, -2.672, 9.751], [-3.081, 5.346, 9.752], [-7.669, 2.665, 9.767], [-4.593, 2.665, 9.774], [-1.533, 2.671, 9.797], [-6.141, -0.006, 9.807], [-3.074, 0.008, 9.806], [-4.61, 4.444, 10.377], [-6.141, -3.549, 10.408], [-1.559, 4.459, 10.393], [-1.521, -0.874, 10.396], [-6.125, 1.78, 10.425], [-4.604, -0.918, 10.402], [-3.068, 1.788, 10.431], [-1.889, 4.857, 12.765], [-4.765, 4.226, 12.797], [-5.961, -3.738, 12.866], [-1.158, -0.598, 12.803], [-6.125, 1.917, 12.872], [-4.543, -1.389, 12.837], [-2.977, 1.887, 12.938], [-4.596, 0.498, 14.393], [-2.417, -2.0, 14.388], [-1.164, 3.172, 14.339], [-7.267, 0.675, 15.232], [-4.139, 3.162, 15.323], [-1.568, 0.652, 15.456], [-4.938, -2.206, 15.686], [-6.628, 2.961, 16.75], [-3.532, 5.587, 16.854], [-4.834, 0.862, 16.874], [-1.669, 3.496, 16.807], [-0.947, -0.513, 18.116], [-4.068, -3.16, 18.109], [-2.706, 1.561, 18.061], [-5.822, -1.046, 18.173], [-2.562, 4.511, 19.232], [-5.781, 1.908, 19.234], [-3.375, -0.752, 19.505], [-6.473, -3.478, 19.516], [-2.041, 6.909, 20.682], [-5.034, 4.271, 20.495], [-6.323, -0.482, 20.659], [-3.197, 2.076, 20.571], [-2.653, -1.86, 21.969], [-5.422, -4.517, 21.958], [-4.258, 0.211, 21.996], [-1.152, 2.903, 22.021], [-4.154, 3.447, 22.838], [-7.29, 0.34, 23.077], [-5.033, -2.363, 23.875], [-1.504, 0.292, 23.351]]}}, {"contact_face": "(0001)", "contact_strains_percent": [-4.9, -4.9], "area_angstrom2": 57.4, "formula": "C63Ga42Mg20Si63", "electron_barrier_eV": 1.58, "hole_barrier_eV": 1.56, "interface_energy_J_per_m2": 1.24, "rough_electron_barrier_at_the_opposite_face_eV": 2.32, "k_mesh": [4, 4, 1], "largest_force_eV_per_angstrom": 0.104, "relaxation_settled": true, "thickest_mixed_layer_angstrom": 0.0, "contact_atoms": 62, "contact_atoms_over_3.6_angstrom_from_the_semiconductors": 50, "structure_from_the_learned_potential": {"lattice_angstrom": [[-1.538, 7.991, 0.0], [-6.152, -5.327, 0.0], [2.551, -1.116, 43.108]], "species": ["Ga", "Ga", "Ga", "Ga", "Ga", "Mg", "Mg", "Mg", "Mg", "C", "C", "C", "C", "C", "C", "C", "Si", "Si", "Si", "Si", "Si", "Si", "Si", "C", "C", "C", "C", "C", "C", "C", "Si", "Si", "Si", "Si", "Si", "Si", "Si", "C", "C", "C", "C", "C", "C", "C", "Si", "Si", "Si", "Si", "Si", "Si", "Si", "C", "C", "C", "C", "C", "C", "C", "Si", "Si", "Si", "Si", "Si", "Si", "Si", "C", "C", "C", "C", "C", "C", "C", "Si", "Si", "Si", "Si", "Si", "Si", "Si", "C", "C", "C", "C", "C", "C", "C", "Si", "Si", "Si", "Si", "Si", "Si", "Si", "C", "C", "C", "C", "C", "C", "C", "Si", "Si", "Si", "Si", "Si", "Si", "Si", "C", "C", "C", "C", "C", "C", "C", "Si", "Si", "Si", "Si", "Si", "Si", "Si", "C", "C", "C", "C", "C", "C", "C", "Si", "Si", "Si", "Si", "Si", "Si", "Si", "Ga", "Ga", "Ga", "Ga", "Ga", "Ga", "Ga", "Ga", "Ga", "Mg", "Mg", "Mg", "Mg", "Ga", "Ga", "Ga", "Ga", "Ga", "Ga", "Ga", "Ga", "Mg", "Mg", "Mg", "Mg", "Ga", "Ga", "Ga", "Ga", "Ga", "Ga", "Ga", "Ga", "Mg", "Mg", "Mg", "Mg", "Ga", "Ga", "Ga", "Ga", "Ga", "Ga", "Ga", "Ga", "Mg", "Mg", "Mg", "Mg", "Ga", "Ga", "Ga", "Ga"], "cartesian_positions_angstrom": [[-4.85, -1.317, -14.234], [-1.782, 0.778, -13.996], [-2.745, 4.811, -14.245], [-6.042, 2.298, -14.185], [-7.742, 2.543, -12.361], [-6.134, -1.815, -11.9], [-2.988, -1.697, -12.007], [-4.685, 0.918, -11.976], [-3.082, 3.547, -11.826], [-4.624, -2.64, -10.412], [-3.103, -0.024, -10.411], [-3.13, 5.316, -10.408], [-6.122, -0.008, -10.416], [-4.577, 2.63, -10.411], [-1.528, 2.715, -10.43], [-7.695, 2.651, -10.374], [-6.156, -3.543, -9.811], [-1.56, -0.9, -9.795], [-6.135, 1.769, -9.804], [-4.668, 4.415, -9.789], [-1.539, 4.498, -9.786], [-3.035, 1.745, -9.789], [-4.612, -0.891, -9.72], [-6.156, -3.554, -7.89], [-1.542, -0.892, -7.88], [-6.149, 1.774, -7.886], [-4.626, 4.43, -7.875], [-1.541, 4.452, -7.877], [-3.062, 1.769, -7.878], [-4.616, -0.891, -7.838], [-3.078, 3.55, -7.262], [-6.158, 3.547, -7.253], [-1.534, 0.882, -7.251], [-1.537, 6.22, -7.251], [-6.159, -1.779, -7.25], [-4.61, 0.892, -7.248], [-3.075, -1.785, -7.244], [-1.536, 0.885, -5.349], [-3.075, 3.551, -5.354], [-6.155, -1.779, -5.348], [-1.537, 6.217, -5.348], [-3.073, -1.779, -5.344], [-4.613, 0.891, -5.347], [-6.154, 3.55, -5.35], [-6.152, -3.553, -4.728], [-1.539, 4.439, -4.731], [-4.614, -0.889, -4.732], [-6.151, 1.776, -4.728], [-1.537, -0.889, -4.728], [-3.074, 1.776, -4.731], [-4.614, 4.436, -4.731], [-6.152, -3.552, -2.836], [-1.538, 4.44, -2.836], [-4.614, -0.888, -2.836], [-6.152, 1.776, -2.836], [-1.538, -0.888, -2.836], [-3.076, 1.776, -2.836], [-4.614, 4.44, -2.836], [-4.614, -2.664, -2.205], [-6.152, 0.0, -2.205], [-3.076, 0.0, -2.205], [-4.614, 2.664, -2.205], [0.0, 0.0, -2.205], [-1.538, 2.664, -2.205], [-3.076, 5.327, -2.205], [-4.614, -2.664, -0.312], [-6.152, 0.0, -0.312], [-3.076, 0.0, -0.312], [-4.614, 2.664, -0.312], [0.0, 0.0, -0.312], [-1.538, 2.664, -0.312], [-3.076, 5.327, -0.312], [-6.152, -3.552, 0.312], [-1.538, 4.44, 0.312], [-4.614, -0.888, 0.312], [-6.152, 1.776, 0.312], [-1.538, -0.888, 0.312], [-3.076, 1.776, 0.312], [-4.614, 4.44, 0.312], [-6.152, -3.552, 2.199], [-1.538, 4.44, 2.199], [-4.614, -0.888, 2.199], [-6.152, 1.776, 2.199], [-1.538, -0.888, 2.199], [-3.076, 1.776, 2.199], [-4.614, 4.44, 2.199], [-1.538, 0.888, 2.83], [-3.076, 3.552, 2.83], [-6.152, -1.776, 2.83], [-1.538, 6.215, 2.83], [-3.076, -1.776, 2.83], [-4.614, 0.888, 2.83], [-6.152, 3.552, 2.83], [-1.536, 0.89, 4.726], [-3.075, 3.553, 4.728], [-6.151, -1.773, 4.728], [-1.538, 6.215, 4.728], [-3.077, -1.774, 4.726], [-4.611, 0.89, 4.727], [-6.153, 3.552, 4.729], [-6.153, -3.547, 5.351], [-1.537, 4.439, 5.354], [-4.614, -0.886, 5.35], [-6.151, 1.774, 5.346], [-1.539, -0.887, 5.346], [-3.072, 1.778, 5.349], [-4.615, 4.441, 5.346], [-4.615, 4.442, 7.236], [-1.539, -0.885, 7.237], [-6.149, 1.771, 7.236], [-3.069, 1.779, 7.242], [-4.614, -0.885, 7.243], [-6.154, -3.543, 7.246], [-1.537, 4.439, 7.253], [-7.684, 2.667, 7.853], [-4.61, 2.663, 7.858], [-3.078, 5.329, 7.865], [-3.078, 0.005, 7.869], [-4.612, -2.659, 7.871], [-6.149, -0.002, 7.883], [-1.54, 2.667, 7.894], [-4.608, 2.66, 9.742], [-7.682, 2.67, 9.738], [-3.086, 5.334, 9.762], [-4.612, -2.663, 9.772], [-3.08, 0.004, 9.766], [-6.148, -0.01, 9.796], [-1.547, 2.671, 9.821], [-1.535, -0.875, 10.353], [-6.142, 1.781, 10.38], [-4.613, 4.428, 10.383], [-6.144, -3.553, 10.399], [-3.095, 1.769, 10.433], [-1.558, 4.462, 10.436], [-4.597, -0.899, 10.433], [-1.171, -0.677, 12.717], [-4.681, 4.054, 12.785], [-5.97, -3.832, 12.809], [-6.157, 1.821, 12.836], [-1.719, 4.888, 12.879], [-3.407, 1.666, 12.919], [-4.376, -0.832, 12.938], [-6.368, -1.811, 14.284], [-2.376, -2.06, 14.352], [-1.497, 0.631, 15.031], [-2.871, 3.389, 15.086], [-4.582, -3.624, 15.207], [-5.254, 0.724, 15.247], [-3.174, 1.171, 17.123], [-6.286, -1.637, 16.802], [-3.886, 5.455, 16.875], [-7.172, 2.419, 16.91], [-4.757, 3.05, 17.13], [-1.531, 5.482, 17.77], [-4.114, -1.013, 17.843], [-0.867, 1.61, 17.911], [-5.412, 1.194, 19.085], [-2.776, 3.339, 19.08], [-4.548, -3.472, 19.062], [-1.654, -0.7, 19.155], [-4.798, 3.087, 21.054], [-1.533, 5.476, 20.463], [-4.096, -1.081, 20.56], [-0.833, 1.624, 20.63], [-3.243, 1.208, 21.002], [-6.308, -1.529, 21.594], [-3.833, 5.347, 21.487], [-7.142, 2.362, 21.507], [-5.259, 0.749, 22.909], [-2.582, 3.168, 22.953], [-4.678, -3.326, 22.969], [-1.932, -0.23, 22.929], [-3.351, 1.248, 24.862], [-6.317, -1.492, 24.254], [-3.832, 5.364, 24.255], [-7.054, 2.377, 24.37], [-4.782, 3.274, 25.222], [-1.614, 5.511, 25.318], [-4.055, -1.126, 25.239], [-0.929, 1.57, 24.879], [-5.445, 1.069, 26.78], [-2.286, 3.051, 26.914], [-5.195, -3.412, 26.874], [-1.642, -0.485, 26.741], [-4.708, 3.325, 28.281], [-1.577, 5.523, 27.954], [-4.124, -1.07, 27.941], [-1.024, 1.345, 28.823]]}, "structure_relaxed_in_r2scan": {"lattice_angstrom": [[-1.538, 7.991, 0.0], [-6.152, -5.327, 0.0], [2.554, -1.025, 43.069]], "species": ["Ga", "Ga", "Ga", "Ga", "Ga", "Mg", "Mg", "Mg", "Mg", "C", "C", "C", "C", "C", "C", "C", "Si", "Si", "Si", "Si", "Si", "Si", "Si", "C", "C", "C", "C", "C", "C", "C", "Si", "Si", "Si", "Si", "Si", "Si", "Si", "C", "C", "C", "C", "C", "C", "C", "Si", "Si", "Si", "Si", "Si", "Si", "Si", "C", "C", "C", "C", "C", "C", "C", "Si", "Si", "Si", "Si", "Si", "Si", "Si", "C", "C", "C", "C", "C", "C", "C", "Si", "Si", "Si", "Si", "Si", "Si", "Si", "C", "C", "C", "C", "C", "C", "C", "Si", "Si", "Si", "Si", "Si", "Si", "Si", "C", "C", "C", "C", "C", "C", "C", "Si", "Si", "Si", "Si", "Si", "Si", "Si", "C", "C", "C", "C", "C", "C", "C", "Si", "Si", "Si", "Si", "Si", "Si", "Si", "C", "C", "C", "C", "C", "C", "C", "Si", "Si", "Si", "Si", "Si", "Si", "Si", "Ga", "Ga", "Ga", "Ga", "Ga", "Ga", "Ga", "Ga", "Ga", "Mg", "Mg", "Mg", "Mg", "Ga", "Ga", "Ga", "Ga", "Ga", "Ga", "Ga", "Ga", "Mg", "Mg", "Mg", "Mg", "Ga", "Ga", "Ga", "Ga", "Ga", "Ga", "Ga", "Ga", "Mg", "Mg", "Mg", "Mg", "Ga", "Ga", "Ga", "Ga", "Ga", "Ga", "Ga", "Ga", "Mg", "Mg", "Mg", "Mg", "Ga", "Ga", "Ga", "Ga"], "cartesian_positions_angstrom": [[-4.88, -1.442, -14.189], [-1.725, 0.715, -14.071], [-2.733, 4.788, -14.265], [-6.02, 2.226, -14.232], [-7.689, 2.576, -12.358], [-6.141, -1.816, -11.846], [-3.048, -1.723, -11.918], [-4.702, 0.924, -11.926], [-3.079, 3.559, -11.787], [-4.62, -2.634, -10.398], [-3.109, -0.017, -10.418], [-3.126, 5.324, -10.411], [-6.125, -0.004, -10.408], [-4.574, 2.639, -10.409], [-1.528, 2.719, -10.423], [-7.689, 2.662, -10.376], [-6.154, -3.54, -9.793], [-1.556, -0.885, -9.793], [-6.137, 1.776, -9.787], [-4.665, 4.42, -9.768], [-1.538, 4.5, -9.768], [-3.035, 1.751, -9.777], [-4.613, -0.883, -9.701], [-6.156, -3.55, -7.886], [-1.54, -0.886, -7.886], [-6.149, 1.781, -7.882], [-4.624, 4.436, -7.872], [-1.542, 4.457, -7.874], [-3.061, 1.772, -7.877], [-4.614, -0.884, -7.831], [-3.077, 3.554, -7.257], [-6.158, 3.553, -7.247], [-1.534, 0.887, -7.247], [-1.538, 6.226, -7.248], [-6.16, -1.774, -7.244], [-4.61, 0.898, -7.242], [-3.072, -1.778, -7.24], [-1.537, 0.887, -5.348], [-3.076, 3.553, -5.354], [-6.156, -1.776, -5.347], [-1.537, 6.22, -5.349], [-3.073, -1.776, -5.345], [-4.614, 0.894, -5.345], [-6.155, 3.554, -5.348], [-6.153, -3.551, -4.726], [-1.54, 4.442, -4.729], [-4.614, -0.886, -4.73], [-6.152, 1.78, -4.726], [-1.537, -0.887, -4.726], [-3.074, 1.778, -4.728], [-4.614, 4.439, -4.728], [-6.152, -3.552, -2.836], [-1.538, 4.44, -2.836], [-4.614, -0.888, -2.836], [-6.152, 1.776, -2.836], [-1.538, -0.888, -2.836], [-3.076, 1.776, -2.836], [-4.614, 4.44, -2.836], [-4.614, -2.664, -2.205], [-6.152, 0.0, -2.205], [-3.076, 0.0, -2.205], [-4.614, 2.664, -2.205], [0.0, 0.0, -2.205], [-1.538, 2.664, -2.205], [-3.076, 5.327, -2.205], [-4.614, -2.664, -0.312], [-6.152, 0.0, -0.312], [-3.076, 0.0, -0.312], [-4.614, 2.664, -0.312], [0.0, 0.0, -0.312], [-1.538, 2.664, -0.312], [-3.076, 5.327, -0.312], [-6.152, -3.552, 0.312], [-1.538, 4.44, 0.312], [-4.614, -0.888, 0.312], [-6.152, 1.776, 0.312], [-1.538, -0.888, 0.312], [-3.076, 1.776, 0.312], [-4.614, 4.44, 0.312], [-6.152, -3.552, 2.199], [-1.538, 4.44, 2.199], [-4.614, -0.888, 2.199], [-6.152, 1.776, 2.199], [-1.538, -0.888, 2.199], [-3.076, 1.776, 2.199], [-4.614, 4.44, 2.199], [-1.538, 0.888, 2.83], [-3.076, 3.552, 2.83], [-6.152, -1.776, 2.83], [-1.538, 6.215, 2.83], [-3.076, -1.776, 2.83], [-4.614, 0.888, 2.83], [-6.152, 3.552, 2.83], [-1.537, 0.885, 4.727], [-3.075, 3.549, 4.729], [-6.152, -1.779, 4.728], [-1.538, 6.21, 4.727], [-3.078, -1.779, 4.728], [-4.614, 0.884, 4.729], [-6.153, 3.547, 4.73], [-6.153, -3.554, 5.35], [-1.536, 4.436, 5.35], [-4.616, -0.892, 5.35], [-6.153, 1.768, 5.349], [-1.538, -0.892, 5.345], [-3.074, 1.772, 5.347], [-4.615, 4.436, 5.347], [-4.616, 4.433, 7.24], [-1.538, -0.893, 7.236], [-6.153, 1.765, 7.244], [-3.073, 1.771, 7.238], [-4.617, -0.895, 7.247], [-6.153, -3.553, 7.247], [-1.534, 4.435, 7.248], [-7.688, 2.66, 7.861], [-4.614, 2.653, 7.863], [-3.076, 5.32, 7.858], [-3.08, -0.005, 7.861], [-4.613, -2.67, 7.876], [-6.149, -0.008, 7.889], [-1.542, 2.662, 7.878], [-4.614, 2.65, 9.751], [-7.692, 2.666, 9.758], [-3.079, 5.322, 9.755], [-4.613, -2.673, 9.792], [-3.082, -0.005, 9.754], [-6.146, -0.008, 9.815], [-1.55, 2.672, 9.794], [-1.547, -0.891, 10.342], [-6.152, 1.784, 10.414], [-4.605, 4.418, 10.384], [-6.165, -3.549, 10.401], [-3.087, 1.764, 10.408], [-1.553, 4.452, 10.429], [-4.593, -0.899, 10.432], [-1.354, -0.752, 12.724], [-4.498, 3.99, 12.763], [-6.266, -3.726, 12.832], [-6.258, 1.938, 12.884], [-1.681, 4.803, 12.894], [-3.141, 1.673, 12.876], [-4.282, -0.778, 12.91], [-6.185, -1.736, 14.364], [-2.434, -2.207, 14.408], [-1.557, 0.398, 15.161], [-2.753, 3.312, 15.156], [-4.624, -4.021, 14.986], [-5.175, 0.805, 15.164], [-3.243, 1.228, 17.138], [-6.27, -1.628, 16.873], [-3.935, 5.428, 16.908], [-7.16, 2.418, 17.02], [-4.795, 3.129, 17.288], [-1.556, 5.518, 17.8], [-4.098, -0.934, 17.848], [-0.908, 1.628, 17.862], [-5.454, 1.188, 19.146], [-2.688, 3.373, 19.138], [-4.665, -3.34, 19.118], [-1.651, -0.665, 19.188], [-4.779, 3.158, 20.969], [-1.572, 5.552, 20.606], [-4.072, -0.985, 20.627], [-0.906, 1.631, 20.664], [-3.276, 1.25, 21.205], [-6.314, -1.566, 21.524], [-3.902, 5.361, 21.5], [-7.102, 2.454, 21.447], [-5.42, 0.698, 22.885], [-2.571, 3.31, 22.956], [-4.696, -3.307, 22.965], [-1.802, -0.289, 22.903], [-3.357, 1.248, 24.649], [-6.338, -1.534, 24.306], [-3.903, 5.39, 24.291], [-7.028, 2.429, 24.368], [-4.733, 3.272, 25.177], [-1.633, 5.569, 25.225], [-4.074, -1.045, 25.196], [-0.942, 1.56, 24.89], [-5.451, 1.077, 26.687], [-2.237, 3.09, 26.831], [-5.151, -3.35, 26.796], [-1.657, -0.455, 26.712], [-4.658, 3.345, 28.088], [-1.604, 5.607, 27.93], [-4.092, -1.014, 27.913], [-0.961, 1.444, 28.775]]}}], "run_times": ["structure search with the learned potential PET-MAD, 2 runs (175 to 188 atoms): 567 to 848 s each on 16 vCPUs (AMD EPYC).", "r²SCAN relaxation in our DFT code, 2 runs (175 to 188 atoms): 84 to 276 s each on 16 vCPUs (AMD EPYC).", "r²SCAN single point in our DFT code (175 atoms): 414 s on 16 vCPUs (AMD EPYC).", "r²SCAN single point in our DFT code (188 atoms): 168 s on 16 vCPUs (AMD EPYC)."]}